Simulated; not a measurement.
{"material": "amorphous Zr₃₉Cu₃₃Ti₂₈", "nominal_atomic_percent": {"Cu": 33.0, "Ti": 28.0, "Zr": 39.0}, "how_its_cells_were_made": "The learned potential PET-MAD-S 1.6 cooled 6 melts of about 100 atoms (starting temperature 1600 to 2000 K) at 13 to 16 K/ps, with its pressure corrected to DFT's, to 45% of their starting temperature, and then to 300 K in a few ps. VASP, in r²SCAN at one k-point, without spin, then relaxed each glass's atoms and volume at 0 K. So fast a quench leaves more disorder than a real glass has, and the composition may really crystallise or unmix.", "cells": 6, "density": {"method": "The volume that VASP's r²SCAN gave after the learned potential's quench.", "known_error": "Against 31 measured amorphous metals it was 3% high on average, and its root-mean-square error in a change was 9%.", "g_per_cm3": 6.57}, "resistivity": {"method": "Calculated by the Kubo–Greenwood formula, in r²SCAN without spin, by our plane-wave PAW DFT code, at 500 eV on a shifted 3×3×3 mesh. The formula's delta function is broadened to a half-width of 0.1 eV at 1/e of its height. The cells' conductivities are averaged over the axes and then over the cells. The structure is VASP's relaxed one, with no thermal motion, so the temperature enters only by the Fermi function. Spin–orbit coupling, localisation beyond the cell, and a real sample's impurities, voids and surfaces are left out.", "known_error": "It narrowly missed our bar on 93 measured amorphous metals with under 40% of Mn, Fe and Co. It was about 10% low on average, and the root-mean-square error of the logarithm was 26% (32% among films), against 53% for one constant. By a split made afterwards, the 71 that are based on transition metals give 21% against 28%, with 83% of clearly different pairs in the right order, where our bar is 85%. All ten that measure over 300 µΩ cm came out at 0.4 to 0.7 of that. Only one of the 93 held nitrogen, and none was a boride or phosphide of an early transition metal.", "numerical_tests": "In tests on other cells, a 4×4×4 mesh moved seven resistivities by −2 to +7%. In PBEsol, 200 atoms moved three glasses' by about 1%, and raised a better conductor's by 19%. Our own sum on VASP's matrix elements agreed within 3% in three cells, in r²SCAN and PBEsol.", "cautions": ["Some of these results are doubtful; see the notes after them."], "at_300_k_microohm_cm": 168.0, "its_standard_error_over_the_cells": 3.0, "by_cell_microohm_cm": {"1": 163.0, "2": 173.0, "3": 157.0, "4": 177.0, "5": 166.0, "6": 172.0}, "at_other_broadenings_microohm_cm": {"0.05 eV": 174.0, "0.2 eV": 164.0, "0.4 eV": 157.0}, "notes_on_the_results": {"cautions": ["In cell 3, Bragg reflections are stronger than in most of our glasses, and such partial order can lower the resistivity.", "In cells 2, 4 and 6, the program found no broadening at which the conductivity is level at 300 K.", "Among the checked alloys that were calculated at 100 to 200 µΩ cm, one constant did as well as this method (22%), so a small difference from another such alloy may not be real."]}}, "thermal_conductivity": {"method": "The electrons' part is from the same Kubo–Greenwood sums, in r²SCAN without spin, by our plane-wave PAW DFT code. The vibrations' part is by the harmonic theory of Allen and Feldman, in r²SCAN without spin, by our plane-wave PAW DFT code. That relaxed the atoms of cells 1 and 2 again, and found the force constants by perturbation theory, at 500 eV and Γ with the levels smeared by 0.2 eV. They were interpolated to 4×4×4 wavevectors, and the theory's delta function was given a standard deviation of 0.49 to 0.52 meV. The structure is frozen at every temperature. Anharmonicity and the long free paths of sound waves are left out.", "known_error": "It failed our check on 17 totals from laboratories, with a root-mean-square error of the logarithm of 44%, against 42% for a guess from one resistivity for all. Without one paper's three Fe–Sn films, whose values are indirect, those are 27 and 39%. By a split made afterwards, the seven non-magnetic ones, all bulk glasses of Zr or Pd, give 9 and 15%, but are too few to judge by. The electrons' part has the resistivity's error. In five non-magnetic glasses the vibrations' part was 0.4 to 0.8 of what the measured total leaves after the Wiedemann–Franz law. Only room temperature was compared.", "cautions": ["Some of these results are doubtful; see the notes after them."], "total_at_300_k_w_per_m_k": 5.02, "electrons_part_at_300_k_w_per_m_k": 4.38, "their_lorenz_number_v2_per_k2": 2.45e-08, "vibrations_part_at_300_k_w_per_m_k": 0.64, "total_by_temperature_w_per_m_k": {"100 K": 1.97, "150 K": 2.76, "200 K": 3.52, "250 K": 4.27, "300 K": 5.02, "400 K": 6.52, "500 K": 8.04, "600 K": 9.57}, "notes_on_the_results": {"cautions": ["In cell 2, some interpolated modes away from Γ are imaginary, and are left out."]}}, "thermopower": {"method": "The same Kubo–Greenwood sums, in r²SCAN without spin, by our plane-wave PAW DFT code.", "known_error": "It isn't converged in the mesh or the broadening, and halving or doubling that flipped its sign in about a third of 270 alloys. In three papers' nine glasses, eight of them based on Ca or Ga, its sign was right, and its root-mean-square error was 4 µV/K, against 6 for guessing zero. It didn't follow their changes with composition.", "at_300_k_microvolt_per_k": 1.7, "its_standard_error_over_the_cells": 1.0, "at_other_broadenings_microvolt_per_k": {"0.05 eV": 1.8, "0.2 eV": 2.1}}, "density_of_states": {"method": "Our sums over the same levels, in r²SCAN without spin, by our plane-wave PAW DFT code, each broadened by exp(−x²/s²) with s = 0.15 eV, and counting both spins.", "known_error": "It wasn't checked against measurements. A measured Sommerfeld coefficient is larger than the bare one, by the electrons' coupling to vibrations and spins.", "at_the_fermi_level_per_ev_and_atom": 1.0, "bare_sommerfeld_coefficient_mj_per_k2_and_mole_of_atoms": 2.4, "by_depth_below_the_fermi_level_per_ev_and_atom": {"0.5 eV": 1.16, "1 eV": 1.07, "1.5 eV": 0.81, "2 eV": 0.69, "2.5 eV": 0.65, "3 eV": 1.56, "3.5 eV": 2.35, "4 eV": 2.34, "4.5 eV": 0.74, "5 eV": 0.25, "5.5 eV": 0.17, "6 eV": 0.12, "6.5 eV": 0.1, "7 eV": 0.07, "7.5 eV": 0.01, "8 eV": 0.0}}, "thermodynamics": {"method": "Our harmonic sums over the modes of cells 1 and 2, in r²SCAN without spin, by our plane-wave PAW DFT code, at constant volume and with no part for electrons or spins.", "known_error": "They weren't checked against measurements. They leave out anharmonicity, expansion, the glass transition and the configurational entropy.", "heat_capacity_j_per_g_k": {"100 K": 0.239, "150 K": 0.294, "200 K": 0.319, "250 K": 0.331, "300 K": 0.339, "400 K": 0.346, "500 K": 0.35, "600 K": 0.352}, "vibrational_entropy_at_300_k_j_per_k_and_mole_of_atoms": 35.9, "zero_point_energy_mev_per_atom": 28.5}, "run_times": ["r²SCAN ground state and Kubo–Greenwood sums in our DFT code, 6 runs (97 to 103 atoms): 321 to 447 s each on 16 vCPUs (AMD EPYC).", "r²SCAN relaxation, perturbation theory and Allen–Feldman sums in our DFT code, 2 runs (97 to 103 atoms): 915 to 4,062 s each on 16 vCPUs (AMD EPYC)."]}